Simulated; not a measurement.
{"formula": "ScSbSe3", "space_group": "P2_1/m", "property": "point defect", "of": {"defect": "Zr on Sc's site"}, "method": {"name": "r²SCAN+rVV10 supercell at one k-point, searched from several starting structures in PBEsol, corrected for its size, and set against HSE06's band edges", "program": "VASP 6.6.1, with our DFT code for the band edges and the permittivity, and pydefect 0.10.1 for the correction", "known_error": "Twenty donors' levels were 0.15 eV from measured ones on average, but the seven deeper than 0.1 eV were 0.4 off and the worst 1.4; formation energies were 0.5 eV off for Schottky and Frenkel pairs, nearly all in halides, and a like calculation of neutral oxygen vacancies was 0.8 eV off."}, "notes": ["Charges from +1 to −3 were calculated, in a supercell of 50 atoms whose images lie 10.5 Å apart. There, at one mean-value k-point, away from Γ, VASP relaxed 21 defect structures with PBEsol, and then, with r²SCAN+rVV10, the best at each charge that the defect held. A relaxation stops, often at its first step in the second functional, once it is predicted to gain under 4 meV more in the first or 8 meV in the second, and that gain is counted. One that runs out of steps may have up to 50 meV left. The size correction (after Kumagai and Oba) uses a static permittivity of 8 to 26 by axis.", "The remaining notes are on the crystal's structure and ground state.", "Without spin–orbit coupling, a narrow gap in r²SCAN+rVV10 of a compound of Sb, Te, Hg or Tl can be too wide as well as too narrow."], "caution": "Some of these results are doubtful; see the notes after them.", "values": {"host_band_gap_eV": 1.13, "stable_charges": [1, 0, -1, -2], "transition_levels": [{"charges": "+1/0", "above_valence_band_eV": 0.82, "below_conduction_band_eV": 0.31}, {"charges": "0/-1", "above_valence_band_eV": 0.85, "below_conduction_band_eV": 0.28}, {"charges": "-1/-2", "above_valence_band_eV": 0.88, "below_conduction_band_eV": 0.25}], "formation_energy_with_fermi_level_at_valence_band_top_eV": {"+1": 0.12, "0": 0.94, "-1": 1.79, "-2": 2.67, "-3": 3.91}, "formation_energy_with_fermi_level_in_mid_gap_eV": 0.68, "growth_for_these_energies": {"favours_the_defect": "most", "chemical_potentials_from_elements_at_0_K_eV": {"Zr": -3.75, "Sc": -4.22}, "in_equilibrium_with": ["the phases into which the crystal would decompose, in its place", "elemental Sb", "solid Sb₂Se₃ from the Materials Project", "solid Sc₂Se₃ from the Materials Project", "solid ZrSe₂ from the Materials Project"]}, "unpaired_electrons": {"+1": 0, "0": 1, "-1": 0, "-2": 1}, "capture_of_a_carrier": {"charge_before": 0, "captures": "hole", "zero_phonon_line_eV": 0.82, "relaxation_energy_eV": 0.12, "mean_phonon_energy_meV": null, "huang_rhys_factor": null, "classical_barrier_to_nonradiative_capture_eV": null, "emission_peak_if_radiative_eV": 0.7, "emission_width_at_300_K_eV": 0.19}}, "structure": {"cell": {"a": 7.007, "b": 3.888, "c": 9.657, "beta": 89.94}, "sites": [["Sc", "2e", 0.0688, 0.25, 0.326], ["Sb", "2e", 0.4195, 0.25, 0.7017], ["Se", "2e", 0.0876, 0.25, 0.8323], ["Se", "2e", 0.397, 0.25, 0.1587], ["Se", "2e", 0.7772, 0.25, 0.5095]], "relaxed_in": "r²SCAN+rVV10", "starting_structure": "a calculated one from the Alexandria database"}, "ground_state": {"method": "r²SCAN+rVV10", "program": "our DFT code", "energy_above_hull_meV_per_atom": 27, "magnetic_order": "none"}, "notes_on_the_results": {"notes": ["Aligned by the mean electrostatic potential, HSE06's valence-band top lies 0.10 eV below r²SCAN+rVV10's, and its conduction-band bottom 0.26 eV above r²SCAN+rVV10's, whose gap is 0.78 eV with the supercell's settings. These values leave out spin–orbit coupling, which narrows the ground state's gap by 0.04 eV. Unless it is said below, a deep level stays put while those edges move, so its depth changes by that edge's shift.", "At a charge of +1, it has 6 Se at 2.69 to 2.76 Å, where Sc had 6 Se at 2.70 to 2.81 Å. At a charge of 0, with one unpaired electron and 39% of the atoms' spin on one Zr, it has 6 Se at 2.70 to 2.76 Å, where Sc had 6 Se at 2.70 to 2.81 Å. At a charge of −1, it has 6 Se at 2.68 to 2.88 Å, where Sc had 6 Se at 2.70 to 2.81 Å, and lies 0.3 Å off the site. At a charge of −2, with one unpaired electron and 59% of the atoms' spin on one Zr, it has 6 Se at 2.70 to 2.98 Å and 2 Sb at 3.17 Å, where Sc had 6 Se at 2.70 to 2.81 Å, and lies 0.4 Å off the site.", "These energies put the crystal 27 meV per atom above its competing phases of other formulas, which is within the functional's error, so it is taken as level with them, which narrows the chemical potentials' range or fixes them.", "At a charge of 0 the defect can capture a hole from the valence-band top, which frees 0.82 eV. The atoms then move, by 1.2 amu^½ Å in mass-weighted distance, and give 0.12 eV to phonons, so the emission peaks at 0.70 eV. Of that relaxation, 0.08 eV is the correction for the cell's size, mostly for the ions' polarisation beyond it. The motion and its forces are only those within the cell. They relax too little within the cell for the phonons' energy to be told from noise, but by a classical estimate the band is 0.19 eV wide at half its height at 300 K. As it came, that energy is 23 meV, for a Huang–Rhys factor of 5.3, which is only for information. The two states' parabolas cross 1.0 eV up, which is the classical barrier to capture without light. Any error in HSE06's gap passes into these energies. With so little relaxation the barrier can't be told from noise either. In our tests in GaN, this method's emission peaks were 0.15 to 0.9 eV too low.", "Where Zr has a partly filled d or f shell, its levels are less sure, since r²SCAN misplaces such a shell. That near the conduction-band bottom, and at so high a charge, (−1/−2) may not lie in the gap at all, given the error of the correction for the cell's size.", "At a charge of −3, where it isn't stable, the last carriers may be the band's own, which only so small a cell holds near the defect. The level (−1/−2) lies inside r²SCAN's own conduction band, and would leave the gap if it moved with that edge to HSE06's. The charges 0 and −1 are stable by 0.02 eV at most, which is within this method's error, so they may not all be stable. Only the nearest neighbours are listed, so longer bonds may be left out."]}, "run_times": {"this_property": ["Our DFT code, r²SCAN single point, 2 runs (10 atoms): 7 s (36 k-points) and 13 s (144 k-points) on 4 vCPUs (AMD EPYC).", "Our DFT code, r²SCAN single point with band energies (10 atoms, 96 k-points, bands at 139 k-points): 12 s on 16 vCPUs (AMD EPYC).", "Our DFT code, r²SCAN single point with band energies, 2 runs (10 atoms): 13 s (72 k-points, bands at 4 k-points) and 18 s (96 k-points, bands at 40 k-points) on 4 vCPUs (AMD EPYC).", "Our DFT code, HSE06 single point with band energies (10 atoms, 72 k-points, bands at 2 k-points): 2.9 min on 16 vCPUs (AMD EPYC).", "Our DFT code, r²SCAN DFPT Γ-point phonons, permittivity and Born charges with their ground state (10 atoms, 96 k-points, further k-points of its own for the field's response): 82 s on 16 vCPUs (AMD EPYC).", "pydefect, finite-size charge corrections, 26 runs: 2 to 3 s each on 4 vCPUs, summing to 62 s.", "Its runs, timed or not, include those on the perfect crystal, and any on an element, but not those behind its hull of competing phases."]}}